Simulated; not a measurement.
{"formula": "Sc3PaS6", "space_group": "P2_1/m", "property": "band gap", "method": {"name": "HSE06, without phonons or spin–orbit coupling", "program": "dft", "known_error": "In our tests HSE06 left no gap in two magnets that are measured to have one of about 1 eV or more."}, "notes": ["The calculation keeps the crystal's symmetry, so it could miss a gap that needs orbitals or charges to order, or atoms to pair.", "The remaining notes are on the crystal's structure and ground state.", "Few compounds of Pa have been made, so a missing competing phase is likelier than usual.", "A partly filled 5f shell has several states in r²SCAN, and a calculation can end in one that is up to 0.1 eV per atom above the lowest, with another gap and another ranking of the magnetic orders.", "r²SCAN puts the filled 5f levels of protactinium too high and the empty ones too low, which can close a gap, and then makes its magnetic order unreliable.", "r²SCAN can give a metal moments that are too large, or that the real one lacks, and can choose the wrong order."], "caution": "Some of these results are doubtful; see the notes after them.", "structure": {"cell": {"a": 10.644, "b": 3.746, "c": 10.822, "beta": 108.96}, "sites": [["Sc", "2e", 0.0585, 0.25, 0.1619], ["Sc", "2e", 0.3404, 0.25, 0.9138], ["Sc", "2e", 0.824, 0.25, 0.5002], ["Pa", "2e", 0.449, 0.25, 0.2993], ["S", "2e", 0.0227, 0.25, 0.3852], ["S", "2e", 0.1087, 0.25, 0.9413], ["S", "2e", 0.3791, 0.25, 0.5338], ["S", "2e", 0.5811, 0.25, 0.9101], ["S", "2e", 0.6997, 0.25, 0.2521], ["S", "2e", 0.7685, 0.25, 0.7319]], "relaxed_in": "r²SCAN", "starting_structure": "a calculated one from the Alexandria database"}, "values": {"band_gap_eV": 0.0}, "ground_state": {"method": "r²SCAN", "program": "dft", "energy_above_hull_meV_per_atom": 21, "band_gap_eV": 0.0, "band_gap_with_spin_orbit_eV": 0.0, "magnetic_order": "ferromagnetic", "kind_of_order_is_decided_in_this_method": false}, "notes_on_the_results": {"notes": ["Neither spin has a gap at the Fermi level in HSE06.", "HSE06's state is the lower of two that were found with the d or f orbitals filled differently, by 8 meV per atom.", "The remaining notes are on the crystal's structure and ground state.", "The ground state's moments on protactinium are the spins alone, without the orbital moments that spin–orbit coupling brings. The real moments on protactinium, and their order, may be quite different, or they may vanish.", "The magnetic order is undecided, since the lowest states are too close to rank with confidence.", "Spin–orbit coupling takes the ground state's density of states at the Fermi level from 0.32 to 0.43 per eV per atom."]}, "run_times": {"this_property": ["HSE06 single point with band energies, 2 runs (20 atoms, 48 k-points, bands at 12 k-points, spin-polarised): 16 to 21 min each on 32 vCPUs (Intel Xeon).", "PBEsol+U single point, 3 runs (20 atoms, 8 k-points, spin-polarised): 18 to 39 s each on 4 vCPUs (Intel Xeon), summing to 80 s.", "PBEsol+U search for the lowest filling of the orbitals (20 atoms, 8 k-points, spin-polarised, light settings): 4.0 min on 4 vCPUs (Intel Xeon).", "Together these used 20 vCPU-hours."]}}